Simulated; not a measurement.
{"formula": "Li2UN2", "space_group": "P-3m1", "property": "altermagnetism and spin splitting", "method": {"name": "r²SCAN", "program": "dft", "known_error": "Its classing of a given order agreed with a second analysis for all 137 antiferromagnets in our tests, so it is as sure as the calculated order and structure."}, "notes": ["These values belong to the calculated collinear order, which may well not be the real one, and another order would have others.", "The values leave out spin–orbit coupling.", "The remaining notes are on the crystal's structure and ground state.", "A partly filled 5f shell has several states in r²SCAN, and a calculation can end in one that is up to 0.1 eV per atom above the lowest, with another gap and another ranking of the magnetic orders. In our tests, r²SCAN's volumes for metals with moments on uranium ran from 4% too small to 7% too large. In our tests against measurement, r²SCAN bound U₂N₃ too strongly, by 0.12 to 0.15 eV per atom, though it had UN's formation energy right.", "The moments on uranium are the spins alone, without the orbital moment, which opposes the spin and is usually as large or larger. The real moments on uranium, and their order, may be quite different, and in many such metals they vanish.", "DFT can miss strong correlation in the 5f bands of uranium, so the real states at the Fermi level may be quite different.", "r²SCAN can give a metal moments that are too large, or that the real one lacks, and can choose the wrong order."], "caution": "The crystal's structure or ground state is in some doubt; see the notes after the results.", "values": {"is_altermagnet": false, "largest_spin_moment_within_a_sphere_μB": 1.62}, "structure": {"cell": {"a": 3.507, "c": 5.509}, "sites": [["Li", "2d", "1/3", "2/3", 0.3959], ["U", "1a", 0, 0, 0], ["N", "2d", "1/3", "2/3", 0.772]], "relaxed_in": "r²SCAN", "starting_structure": "a calculated one from the Materials Project"}, "ground_state": {"method": "r²SCAN", "program": "dft", "energy_above_hull_meV_per_atom": 42, "magnetic_order": "antiferromagnetic", "kind_of_order_is_decided_in_this_method": false}, "notes_on_the_results": {"notes": ["In the calculated order, spins are parallel out to 3.51 Å, and opposed in all of the U–U pairs at 5.51 Å and in none at 6.07 Å. The real crystal's pattern can be another.", "It isn't an altermagnet, since a translation takes one spin's atoms to the other's, which makes the two spins' bands the same at every k-point. None of the orders that were searched is one.", "The remaining notes are on the crystal's structure and ground state.", "The crystal's relaxation began in space group P-3 with 15 atoms in the primitive cell, and ended within 0.03 Å of the higher symmetry of space group P-3m1.", "The magnetic order is undecided, since the lowest states are too close to rank with confidence."]}}